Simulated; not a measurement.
{"formula": "BaMoO4", "space_group": "I4_1/a", "property": "the optical frequencies, with the atoms that move in each", "method": {"name": "lattice dynamics at Γ, starting from the crystal as relaxed in AM05", "program": "VASP 6.6.1", "run_in": "AM05", "as_run": ["VASP calculated the vibrations at Γ from displacements in AM05, for the relaxed crystal."], "in_general": "The harmonic frequencies at the zone centre of the primitive cell are calculated in the ground state's own method and magnetic order, for a metal or an insulator. They leave out the longitudinal shift, anharmonicity and the rest of the zone, so they can't show that a crystal is stable. Against 15 or more crystals' measurements, r²SCAN's and HSE06's highest frequency was typically 2 or 3% off, more if soft. Our DFT code gives the force constants, or VASP the forces on displaced atoms, from which our own scripts take them. The scripts impose the crystal's symmetry and the acoustic sum rule, and find the modes."}, "notes": ["VASP calculated the vibrations at Γ from displacements in AM05, for the relaxed crystal."], "structure": {"origin_choice": 2, "cell": {"a": 5.606, "c": 12.758}, "sites": [["Ba", "4a", 0, 0.25, 0.125], ["Mo", "4b", 0, 0.25, 0.625], ["O", "16f", 0.1204, 0.0166, 0.7024]], "relaxed_in": "AM05", "starting_structure": "a measured one from the Crystallography Open Database"}, "values": {"lowest_optical_vibration_at_Γ_in_cm⁻¹": 76, "highest_vibration_at_Γ_without_the_longitudinal_shift_in_cm⁻¹": 891}, "notes_on_the_results": {"notes": ["Optical vibrations at Γ in cm⁻¹, each with the element that has the largest share of its kinetic energy: 76 (55% Mo), 78 (×2, 74% Ba), 99 (×2, 55% O), 102 (×2, 41% Mo), 115 (53% Ba), 122 (78% Ba), 131 (×2, 64% O), 144 (100% O), 183 (×2, 85% O), 199 (100% O), 275 (85% O), 308 (×2, 82% O), 311 (100% O), 313 (99% O), 339 (93% O), 349 (×2, 88% O), 359 (97% O), 362 (100% O), 791 (×2, 78% O), 794 (80% O), 804 (×2, 78% O), 832 (78% O), 890 (100% O), 891 (100% O). In a polar crystal these are the transverse frequencies.", "Each element's frequency in cm⁻¹, if one of its atoms moved in every primitive cell, all in step, with the other atoms held, as a root mean square over sites and directions: Ba 93, Mo 401 and O 490. The root mean square of all the frequencies at Γ, with the three acoustic ones as zero, is 434 cm⁻¹."]}, "run_times": {"this_calculation": ["VASP, AM05 forces in one displaced cell for Γ phonons, 10 runs (12 atoms, 4×4×4 k-mesh): 63 s to 2.1 min each on 16 vCPUs, summing to 16 min."]}}